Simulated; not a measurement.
{"formula": "Sr10O(PO4)6", "space_group": "P3", "property": "infrared spectrum", "method": {"name": "r²SCAN, from the harmonic vibrations at Γ and the Born charges", "program": "dft", "known_error": "In our tests of r²SCAN on 200 measured infrared and Raman lines of 41 crystals, half of the frequencies were within 1.6% and nine in ten within 7%, soft ones worst, but no intensity was compared with a measurement."}, "notes": ["By symmetry, the optical modes are 40A + 40E, seen in both Raman and infrared spectra.", "Only a few kinds of bond are examined in naming a mode's motion, so it may also stretch others.", "The lines are at their harmonic, transverse frequencies, and a negative one is imaginary. Stability away from Γ wasn't calculated. Intensities are areas, averaged over directions and for a mole of the formula as it's written. A relative one has the largest as 100. Brackets give the direction of the field that is absorbed. Only the main shares of the kinetic energy are given.", "The remaining notes are on the crystal's structure and ground state.", "The gap in r²SCAN is typically 20 to 30% too narrow, by our tests."], "caution": "Some of these results are doubtful; see the notes after them.", "structure": {"cell": {"a": 9.744, "c": 7.264}, "sites": [["Sr", "1a", 0, 0, 0], ["Sr", "1a", 0, 0, 0.4913], ["Sr", "1b", "1/3", "2/3", 0.0292], ["Sr", "1b", "1/3", "2/3", 0.5213], ["Sr", "3d", 0.4107, 0.3492, 0.7672], ["Sr", "3d", 0.4299, 0.1086, 0.2547], ["P", "3d", 0.027, 0.3039, 0.7613], ["P", "3d", 0.0727, 0.7083, 0.2644], ["O", "1c", "2/3", "1/3", 0.164], ["O", "3d", 0.038, 0.611, 0.0851], ["O", "3d", 0.0954, 0.8799, 0.7281], ["O", "3d", 0.1448, 0.4837, 0.7727], ["O", "3d", 0.1833, 0.1831, 0.254], ["O", "3d", 0.1952, 0.4496, 0.2867], ["O", "3d", 0.3054, 0.0687, 0.94], ["O", "3d", 0.3649, 0.0951, 0.6074], ["O", "3d", 0.4063, 0.4075, 0.4288]], "relaxed_in": "r²SCAN", "starting_structure": "a calculated one from the Materials Project"}, "values": {"infrared_active_lines": 80, "strongest_line_cm-1": 1010, "its_intensity_km_per_mol": 4560, "total_intensity_km_per_mol": 23664, "highest_polar_longitudinal_frequency_cm-1": 1111, "lines": [{"frequency_cm-1": -17, "symmetry": "E (⊥ c)", "relative_intensity": 1, "raman_active": true, "kinetic_energy": "Sr 50%, O 46%"}, {"frequency_cm-1": 56, "symmetry": "A (∥ c)", "relative_intensity": 0, "raman_active": true, "kinetic_energy": "O 58%, Sr 40%"}, {"frequency_cm-1": 64, "symmetry": "E (⊥ c)", "relative_intensity": 5, "raman_active": true, "kinetic_energy": "Sr 55%, O 39%"}, {"frequency_cm-1": 83, "symmetry": "A (∥ c)", "relative_intensity": 0, "raman_active": true, "kinetic_energy": "O 50%, Sr 48%"}, {"frequency_cm-1": 85, "symmetry": "E (⊥ c)", "relative_intensity": 0, "raman_active": true, "kinetic_energy": "Sr 70%, O 25%"}, {"frequency_cm-1": 92, "symmetry": "E (⊥ c)", "relative_intensity": 0, "raman_active": true, "kinetic_energy": "Sr 77%, O 17%"}, {"frequency_cm-1": 102, "symmetry": "E (⊥ c)", "relative_intensity": 0, "raman_active": true, "kinetic_energy": "Sr 81%"}, {"frequency_cm-1": 108, "symmetry": "A (∥ c)", "relative_intensity": 0, "raman_active": true, "kinetic_energy": "Sr 86%"}, {"frequency_cm-1": 108, "symmetry": "E (⊥ c)", "relative_intensity": 0, "raman_active": true, "kinetic_energy": "Sr 76%, O 18%"}, {"frequency_cm-1": 112, "symmetry": "A (∥ c)", "relative_intensity": 0, "raman_active": true, "kinetic_energy": "Sr 67%, O 26%"}, {"frequency_cm-1": 113, "symmetry": "E (⊥ c)", "relative_intensity": 0, "raman_active": true, "kinetic_energy": "Sr 78%, O 18%"}, {"frequency_cm-1": 118, "symmetry": "A (∥ c)", "relative_intensity": 1, "raman_active": true, "kinetic_energy": "Sr 86%"}, {"frequency_cm-1": 121, "symmetry": "A (∥ c)", "relative_intensity": 0, "raman_active": true, "kinetic_energy": "Sr 51%, O 46%"}, {"frequency_cm-1": 128, "symmetry": "E (⊥ c)", "relative_intensity": 0, "raman_active": true, "kinetic_energy": "Sr 49%, O 44%"}, {"frequency_cm-1": 131, "symmetry": "A (∥ c)", "relative_intensity": 0, "raman_active": true, "kinetic_energy": "Sr 72%, O 22%"}, {"frequency_cm-1": 139, "symmetry": "A (∥ c)", "relative_intensity": 2, "raman_active": true, "kinetic_energy": "Sr 56%, O 40%"}, {"frequency_cm-1": 142, "symmetry": "A (∥ c)", "relative_intensity": 0, "raman_active": true, "kinetic_energy": "O 60%, Sr 23%, P 17%", "motion": "shifts PO₄ groups"}, {"frequency_cm-1": 149, "symmetry": "E (⊥ c)", "relative_intensity": 5, "raman_active": true, "kinetic_energy": "Sr 75%, O 19%"}, {"frequency_cm-1": 153, "symmetry": "E (⊥ c)", "relative_intensity": 16, "raman_active": true, "kinetic_energy": "Sr 52%, O 40%"}, {"frequency_cm-1": 160, "symmetry": "A (∥ c)", "relative_intensity": 0, "raman_active": true, "kinetic_energy": "O 49%, Sr 37%"}, {"frequency_cm-1": 165, "symmetry": "E (⊥ c)", "relative_intensity": 9, "raman_active": true, "kinetic_energy": "O 57%, Sr 27%, P 15%"}, {"frequency_cm-1": 169, "symmetry": "E (⊥ c)", "relative_intensity": 1, "raman_active": true, "kinetic_energy": "Sr 60%, O 33%"}, {"frequency_cm-1": 172, "symmetry": "A (∥ c)", "relative_intensity": 0, "raman_active": true, "kinetic_energy": "O 52%, Sr 30%, P 19%", "motion": "shifts PO₄ groups"}, {"frequency_cm-1": 173, "symmetry": "E (⊥ c)", "relative_intensity": 8, "raman_active": true, "kinetic_energy": "O 63%, Sr 25%"}, {"frequency_cm-1": 178, "symmetry": "A (∥ c)", "relative_intensity": 0, "raman_active": true, "kinetic_energy": "Sr 62%, O 33%"}, {"frequency_cm-1": 187, "symmetry": "E (⊥ c)", "relative_intensity": 0, "raman_active": true, "kinetic_energy": "O 57%, Sr 32%"}, {"frequency_cm-1": 191, "symmetry": "A (∥ c)", "relative_intensity": 0, "raman_active": true, "kinetic_energy": "O 73%, Sr 22%"}, {"frequency_cm-1": 194, "symmetry": "E (⊥ c)", "relative_intensity": 9, "raman_active": true, "kinetic_energy": "O 66%, Sr 20%"}, {"frequency_cm-1": 197, "symmetry": "A (∥ c)", "relative_intensity": 11, "raman_active": true, "kinetic_energy": "Sr 51%, O 34%"}, {"frequency_cm-1": 198, "symmetry": "E (⊥ c)", "relative_intensity": 0, "raman_active": true, "kinetic_energy": "O 65%, Sr 23%"}, {"frequency_cm-1": 204, "symmetry": "A (∥ c)", "relative_intensity": 4, "raman_active": true, "kinetic_energy": "O 75%, Sr 20%", "motion": "turns PO₄ groups"}, {"frequency_cm-1": 214, "symmetry": "E (⊥ c)", "relative_intensity": 2, "raman_active": true, "kinetic_energy": "O 67%, Sr 20%"}, {"frequency_cm-1": 218, "symmetry": "A (∥ c)", "relative_intensity": 0, "raman_active": true, "kinetic_energy": "O 66%, P 22%", "motion": "shifts PO₄ groups"}, {"frequency_cm-1": 218, "symmetry": "A (∥ c)", "relative_intensity": 0, "raman_active": true, "kinetic_energy": "O 47%, Sr 36%, P 17%"}, {"frequency_cm-1": 223, "symmetry": "E (⊥ c)", "relative_intensity": 3, "raman_active": true, "kinetic_energy": "O 71%, Sr 16%"}, {"frequency_cm-1": 225, "symmetry": "A (∥ c)", "relative_intensity": 15, "raman_active": true, "kinetic_energy": "O 48%, Sr 41%"}, {"frequency_cm-1": 230, "symmetry": "E (⊥ c)", "relative_intensity": 8, "raman_active": true, "kinetic_energy": "O 75%, Sr 18%", "motion": "turns PO₄ groups"}, {"frequency_cm-1": 233, "symmetry": "A (∥ c)", "relative_intensity": 0, "raman_active": true, "kinetic_energy": "O 58%, Sr 32%"}, {"frequency_cm-1": 237, "symmetry": "E (⊥ c)", "relative_intensity": 3, "raman_active": true, "kinetic_energy": "O 80%", "motion": "turns PO₄ groups"}, {"frequency_cm-1": 246, "symmetry": "A (∥ c)", "relative_intensity": 0, "raman_active": true, "kinetic_energy": "O 82%", "motion": "turns PO₄ groups"}, {"frequency_cm-1": 249, "symmetry": "E (⊥ c)", "relative_intensity": 4, "raman_active": true, "kinetic_energy": "O 73%"}, {"frequency_cm-1": 252, "symmetry": "A (∥ c)", "relative_intensity": 0, "raman_active": true, "kinetic_energy": "O 66%, Sr 25%"}, {"frequency_cm-1": 253, "symmetry": "A (∥ c)", "relative_intensity": 0, "raman_active": true, "kinetic_energy": "O 68%, Sr 22%"}, {"frequency_cm-1": 391, "symmetry": "E (⊥ c)", "relative_intensity": 21, "raman_active": true, "kinetic_energy": "O 93%"}, {"frequency_cm-1": 407, "symmetry": "E (⊥ c)", "relative_intensity": 0, "raman_active": true, "kinetic_energy": "O 99%", "motion": "bends PO₄ groups"}, {"frequency_cm-1": 409, "symmetry": "A (∥ c)", "relative_intensity": 0, "raman_active": true, "kinetic_energy": "O 99%", "motion": "bends PO₄ groups"}, {"frequency_cm-1": 425, "symmetry": "E (⊥ c)", "relative_intensity": 0, "raman_active": true, "kinetic_energy": "O 99%", "motion": "bends PO₄ groups"}, {"frequency_cm-1": 430, "symmetry": "E (⊥ c)", "relative_intensity": 0, "raman_active": true, "kinetic_energy": "O 99%", "motion": "bends PO₄ groups"}, {"frequency_cm-1": 430, "symmetry": "A (∥ c)", "relative_intensity": 0, "raman_active": true, "kinetic_energy": "O 98%", "motion": "bends PO₄ groups"}, {"frequency_cm-1": 452, "symmetry": "A (∥ c)", "relative_intensity": 0, "raman_active": true, "kinetic_energy": "O 99%", "motion": "bends PO₄ groups"}, {"frequency_cm-1": 453, "symmetry": "E (⊥ c)", "relative_intensity": 0, "raman_active": true, "kinetic_energy": "O 98%", "motion": "bends PO₄ groups"}, {"frequency_cm-1": 464, "symmetry": "A (∥ c)", "relative_intensity": 0, "raman_active": true, "kinetic_energy": "O 98%", "motion": "bends PO₄ groups"}, {"frequency_cm-1": 547, "symmetry": "E (⊥ c)", "relative_intensity": 0, "raman_active": true, "kinetic_energy": "O 77%, P 23%", "motion": "bends PO₄ groups"}, {"frequency_cm-1": 548, "symmetry": "A (∥ c)", "relative_intensity": 19, "raman_active": true, "kinetic_energy": "O 76%, P 23%", "motion": "bends PO₄ groups"}, {"frequency_cm-1": 563, "symmetry": "E (⊥ c)", "relative_intensity": 8, "raman_active": true, "kinetic_energy": "O 76%, P 24%", "motion": "bends PO₄ groups"}, {"frequency_cm-1": 566, "symmetry": "E (⊥ c)", "relative_intensity": 5, "raman_active": true, "kinetic_energy": "O 75%, P 25%", "motion": "bends PO₄ groups"}, {"frequency_cm-1": 566, "symmetry": "A (∥ c)", "relative_intensity": 0, "raman_active": true, "kinetic_energy": "O 75%, P 25%", "motion": "bends PO₄ groups"}, {"frequency_cm-1": 573, "symmetry": "A (∥ c)", "relative_intensity": 1, "raman_active": true, "kinetic_energy": "O 77%, P 21%", "motion": "bends PO₄ groups"}, {"frequency_cm-1": 574, "symmetry": "E (⊥ c)", "relative_intensity": 0, "raman_active": true, "kinetic_energy": "O 77%, P 23%", "motion": "bends PO₄ groups"}, {"frequency_cm-1": 581, "symmetry": "E (⊥ c)", "relative_intensity": 17, "raman_active": true, "kinetic_energy": "O 76%, P 24%", "motion": "bends PO₄ groups"}, {"frequency_cm-1": 584, "symmetry": "A (∥ c)", "relative_intensity": 0, "raman_active": true, "kinetic_energy": "O 78%, P 22%", "motion": "bends PO₄ groups"}, {"frequency_cm-1": 588, "symmetry": "A (∥ c)", "relative_intensity": 0, "raman_active": true, "kinetic_energy": "O 79%, P 21%", "motion": "bends PO₄ groups"}, {"frequency_cm-1": 591, "symmetry": "A (∥ c)", "relative_intensity": 0, "raman_active": true, "kinetic_energy": "O 80%, P 19%", "motion": "bends PO₄ groups"}, {"frequency_cm-1": 595, "symmetry": "E (⊥ c)", "relative_intensity": 2, "raman_active": true, "kinetic_energy": "O 79%, P 21%", "motion": "bends PO₄ groups"}, {"frequency_cm-1": 938, "symmetry": "A (∥ c)", "relative_intensity": 1, "raman_active": true, "kinetic_energy": "O 99%", "motion": "stretches P–O symmetrically"}, {"frequency_cm-1": 940, "symmetry": "E (⊥ c)", "relative_intensity": 1, "raman_active": true, "kinetic_energy": "O 99%", "motion": "stretches P–O symmetrically"}, {"frequency_cm-1": 946, "symmetry": "A (∥ c)", "relative_intensity": 0, "raman_active": true, "kinetic_energy": "O 100%", "motion": "stretches P–O symmetrically"}, {"frequency_cm-1": 947, "symmetry": "E (⊥ c)", "relative_intensity": 0, "raman_active": true, "kinetic_energy": "O 100%", "motion": "stretches P–O symmetrically"}, {"frequency_cm-1": 1005, "symmetry": "E (⊥ c)", "relative_intensity": 84, "raman_active": true, "kinetic_energy": "O 57%, P 43%", "motion": "stretches P–O antisymmetrically"}, {"frequency_cm-1": 1010, "symmetry": "A (∥ c)", "relative_intensity": 100, "raman_active": true, "kinetic_energy": "O 58%, P 42%", "motion": "stretches P–O antisymmetrically"}, {"frequency_cm-1": 1021, "symmetry": "E (⊥ c)", "relative_intensity": 14, "raman_active": true, "kinetic_energy": "O 57%, P 43%", "motion": "stretches P–O antisymmetrically"}, {"frequency_cm-1": 1024, "symmetry": "E (⊥ c)", "relative_intensity": 19, "raman_active": true, "kinetic_energy": "O 57%, P 43%", "motion": "stretches P–O antisymmetrically"}, {"frequency_cm-1": 1025, "symmetry": "A (∥ c)", "relative_intensity": 0, "raman_active": true, "kinetic_energy": "O 57%, P 43%", "motion": "stretches P–O antisymmetrically"}, {"frequency_cm-1": 1033, "symmetry": "E (⊥ c)", "relative_intensity": 70, "raman_active": true, "kinetic_energy": "O 57%, P 43%", "motion": "stretches P–O antisymmetrically"}, {"frequency_cm-1": 1033, "symmetry": "A (∥ c)", "relative_intensity": 1, "raman_active": true, "kinetic_energy": "O 56%, P 43%", "motion": "stretches P–O antisymmetrically"}, {"frequency_cm-1": 1041, "symmetry": "E (⊥ c)", "relative_intensity": 15, "raman_active": true, "kinetic_energy": "O 57%, P 43%", "motion": "stretches P–O antisymmetrically"}, {"frequency_cm-1": 1049, "symmetry": "A (∥ c)", "relative_intensity": 1, "raman_active": true, "kinetic_energy": "O 56%, P 43%", "motion": "stretches P–O antisymmetrically"}, {"frequency_cm-1": 1059, "symmetry": "A (∥ c)", "relative_intensity": 0, "raman_active": true, "kinetic_energy": "O 57%, P 43%", "motion": "stretches P–O antisymmetrically"}, {"frequency_cm-1": 1069, "symmetry": "E (⊥ c)", "relative_intensity": 18, "raman_active": true, "kinetic_energy": "O 56%, P 44%", "motion": "stretches P–O antisymmetrically"}, {"frequency_cm-1": 1108, "symmetry": "A (∥ c)", "relative_intensity": 0, "raman_active": true, "kinetic_energy": "O 56%, P 44%", "motion": "stretches P–O antisymmetrically"}]}, "ground_state": {"method": "r²SCAN", "program": "dft", "energy_above_hull_meV_per_atom": 14, "magnetic_order": "none"}, "notes_on_the_results": {"notes": ["The second strongest line, at 1005 cm⁻¹, is 84% as strong as the strongest, so a small error could make them change places.", "The Born charges, as means over directions and each element's atoms, are 2.47 for Sr, 3.26 for P and −1.77 for O. A line's dipole needn't follow from the mean Born charges, since their principal values run from −2.67 to −1.23 for O.", "The lowest vibration at Γ, at 17i cm⁻¹, is too near zero to tell whether the crystal would distort."]}, "run_times": {"this_property": ["r²SCAN DFPT Γ-point phonons, permittivity and Born charges with their ground state (41 atoms, 18 k-points, further k-points of its own for the field's response): 4.3 min on 16 vCPUs (Intel Xeon)."]}}